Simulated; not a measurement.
{"material": "monolayer SnSe on Ni(110)", "family": "contacts to monolayer semiconductors", "design": {"channel": "SnSe", "contact": "Ni", "face": "(110)"}, "method": "r²SCAN+rVV10 with PAW at 420 eV and 0.1 eV of Gaussian smearing relaxes one sheet on a slab at least 6.5 Å thick, from a structure that the learned potential PET-MAD has chosen and relaxed. A metal's values are the mean of two thicknesses. The free sheet's band edges are HSE06's, with spin–orbit shifts from r²SCAN in VASP.", "check_against_measurements": {"summary": "Against published spectra of 18 monolayers on clean conductors (such as those of Bruix et al.), hole barriers were 0.20 eV off (root mean square, and 0.64 at worst), and the change from one channel to another 0.13 eV off, while three monolayer transistors' electron barriers (Xing et al. and Liu et al.) were 0.16 to 0.63 eV under the calculated ones. The change from one contact to another is much less sure: in those spectra it was 0.23 eV off, no better than predicting no change (0.20), and in devices, mostly of thicker flakes that were calculated as one sheet, it was 0.34 eV off against 0.42, a gain that rests on one laboratory's series, with only 5 of 14 large calculated changes measured at half their size or more. One more measured contact gave no result, as its relaxation didn't settle. A later comparison, with one spectrum each of MoSSe, WSSe, PtTe₂, phosphorene, arsenene and PbI₂ (such as that of Sakano et al.), was worse: their hole barriers were 0.38 eV off (0.73 for phosphorene), and a change of channel 0.41 eV, against 0.73 for predicting none. Beyond those, only the dichalcogenides of Mo and W, PtSe₂, InSe and GaSe were compared. The other properties, the metallic compounds and most of the other contacts weren't.", "properties": {"electron barrier": {"bar": "missed, with an error of 0.23 eV in a change of contact in spectra, against 0.20 for predicting no change, though it met the bar in devices and, over all the spectra, for a change of channel", "least_change_taken_as_resolved": "0.45 eV"}, "hole barrier": {"bar": "missed, with an error of 0.23 eV in a change of contact in spectra, against 0.20 for predicting no change, though it met the bar in devices and, over all the spectra, for a change of channel", "least_change_taken_as_resolved": "0.45 eV"}}, "failed": {"a barrier's change between two contacts, against spectra": "an error in a change of 0.23 eV, against a bar of 0.40 and 0.20 for predicting no change, though it beat that against devices"}}, "no_result": "The electrons did not reach self-consistency.", "run_times": ["starting structure from the learned potential PET-MAD, 2 runs (97 to 108 atoms): 130 to 169 s each on 16 vCPUs (AMD EPYC)."]}